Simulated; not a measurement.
{"formula": "UGe2", "space_group": "Cmmm", "property": "orbital make-up of the electronic states", "method": {"name": "r²SCAN, with Löwdin's projections of the states", "program": "our DFT code", "known_error": "In our tests on 61 crystals, our DFT code and VASP agreed within 0.05 eV on a centre and 1 point on a share nine times in ten, but another choice of orbitals often changes a share by 10 to 60% of itself, and typically moves a centre by 0.1 eV, or by 0.3 for an early metal's d and 0.7 for a metal's p."}, "notes": ["Our DFT code projects the states on free atoms' orbitals, made orthogonal by Löwdin's method, and our own script averages over energy, so counts and shares are approximate.", "A shell's centre is the mean energy of the middle 80% of its filled states, over all its element's atoms, and its marks are the means around their 10% and 90% points. Its count includes its share of the bonds, so a formally empty shell has one too.", "Energies are from the Fermi level, and states are counted down to −12 eV, or −17 for U 6d, Ge 4s and Ge 4p. A shell may have gaps between its marks, so its centre is a mean and needn't be a level. Weight in a distant band can pull a mark far out, and the centre too.", "In reality the 5f states of U are much changed by spin–orbit coupling and by correlation, which are left out, so their figures are only a rough guide.", "Densities of states are of both spins, and are converged to about 5%, except beside narrow peaks and in dips. Those at the Fermi level are averaged over about 0.1 eV, so beside a steep edge they take in its tail.", "The rest of the states lies in shells that aren't named, such as most elements' outer s, or in no orbital, as between the atoms. Most metals' empty p shells aren't projected on, so their neighbours' counts and shares take in part of that weight.", "The d shell of U is wide enough to take in part of the neighbours' states, so its weight in the filled states and at the Fermi level can be too high.", "The remaining notes are on the crystal's structure and ground state.", "A partly filled 5f shell has several states in r²SCAN, and a calculation can end in one that is up to 0.1 eV per atom above the lowest, with another gap and another ranking of the magnetic orders. In our tests, r²SCAN's volumes for metals with moments on uranium ran from 4% too small to 7% too large.", "DFT can miss strong correlation in the 5f bands of uranium, so the real states at the Fermi level may be quite different.", "r²SCAN can give a metal moments that are too large, or that the real one lacks, and can choose the wrong order."], "caution": "The crystal's structure or ground state is in some doubt; see the notes after the results.", "values": {"filled_shells": {"U 6d": {"electrons_per_atom": 2.9, "centre_eV": -3.13, "lower_mark_eV": -8.6, "upper_mark_eV": -0.7}, "U 5f": {"electrons_per_atom": 2.9, "centre_eV": -0.73, "lower_mark_eV": -2.1, "upper_mark_eV": -0.2}, "Ge 4s": {"electrons_per_atom": 1.3, "centre_eV": -8.14, "lower_mark_eV": -10.2, "upper_mark_eV": -4.2}, "Ge 4p": {"electrons_per_atom": 2.4, "centre_eV": -2.5, "lower_mark_eV": -6.5, "upper_mark_eV": -0.8}}, "states_at_the_fermi_level_per_eV_per_atom": 0.54, "mean_states_per_eV_per_atom_in_ranges_from_the_fermi_level": {"−1.5 to 0 eV": 1.04, "−0.3 to 0 eV": 0.84, "0 to 0.3 eV": 0.48, "0 to 1.5 eV": 1.18}, "shares_at_the_fermi_level_percent": {"U 5f": 57, "Ge 4p": 22, "U 6d": 17, "Ge 4s": 2, "the rest": 2}, "states_at_the_fermi_level_per_eV_per_atom_of_its_element": {"U 6d": 0.28, "U 5f": 0.94, "Ge 4s": 0.018, "Ge 4p": 0.18}}, "structure": {"cell": {"a": 4.048, "b": 15.121, "c": 4.162}, "sites": [["U", "4i", 0, 0.3574, 0], ["Ge", "2a", 0, 0, 0], ["Ge", "2c", 0.5, 0, 0.5], ["Ge", "4j", 0, 0.1949, 0.5]], "relaxed_in": "r²SCAN", "starting_structure": "a calculated one from the Materials Project"}, "ground_state": {"method": "r²SCAN", "program": "our DFT code", "energy_above_hull_meV_per_atom": 0, "magnetic_order": "antiferromagnetic"}, "notes_on_the_results": {"notes": ["Within 1.5 eV of the Fermi level the density of states, per eV and atom and averaged over about 0.1 eV, is highest (2.22) at +1.00 eV. Within 1.5 eV of the Fermi level it is lowest (0.44) at +0.10 eV.", "The remaining notes are on the crystal's structure and ground state.", "The ground state's moments on uranium are the spins alone, without the orbital moments that spin–orbit coupling brings. The real moments on uranium, and their order, may be quite different, and in many such metals they vanish.", "In its magnetic order, a distortion shifts atoms by up to 0.02 Å, which is averaged out in the structure that is given."]}, "run_times": {"this_property": ["Our DFT code, r²SCAN single point with density of states (12 atoms, 180 k-points, 1,296-point k-mesh for the density of states, spin-polarised): 2.5 min on 16 vCPUs (AMD EPYC)."]}}